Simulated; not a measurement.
{"formula": "Zr2AuGa", "space_group": "P4/mmm", "property": "relaxed structure and formation energy", "method": {"name": "r²SCAN", "program": "our DFT code", "known_error": "On alloys and other crystals with few anions or none in our tests, it missed measured formation enthalpies by 0.05 eV per atom and volumes by 1.5% on average. Its competing phases and elements may have used any of our builds. Put on one zero, their energies agreed within 0.13 meV per atom in nine of ten, but about one magnetic run in fifty ended in another state."}, "notes": ["A learned potential took the relaxation's first steps, and DFT finished it. No distortion of lower symmetry was looked for, except any that an order of spins or orbitals brings, so the crystal may be unstable against one.", "The values with spin–orbit coupling rest on a further run, with no atom moved. All the others leave it out. In our tests on six compounds, our DFT code and VASP differed by 0.01 eV per atom on average in the coupling's effect on the formation energy.", "The hull is built from a list of measured and predicted phases of these elements, in the same method. Most of those were relaxed by a learned potential and then loosely by DFT, which in a few left the potential's cell as it was.", "In our tests the cohesive energies of 22 transition metals missed by 0.4 eV per atom on average, and a compound carries its elements' errors in proportion.", "The states at the Fermi level are averaged over about 0.1 eV.", "The formation energy is relative to ω-Zr (lower in r²SCAN than its usual form), fcc Au and α-Ga.", "Our list of phases has no other structure of this formula, so none was compared."], "structure": {"cell": {"a": 3.075, "c": 8.037}, "sites": [["Zr", "2g", 0, 0, 0.2557], ["Au", "1c", 0.5, 0.5, 0], ["Ga", "1d", 0.5, 0.5, 0.5]], "relaxed_in": "r²SCAN", "before_relaxation": {"source": "a calculated one from the Alexandria database", "space_group": "P4/mmm", "cell": {"a": 3.103, "c": 8.033}, "sites": [["Zr", "2g", 0, 0, 0.256], ["Au", "1c", 0.5, 0.5, 0], ["Ga", "1d", 0.5, 0.5, 0.5]]}}, "values": {"formation_energy_eV_per_atom": -0.577, "energy_above_hull_meV_per_atom": 85, "cohesive_energy_eV_per_atom": 4.99, "band_gap_eV": 0.0, "states_at_fermi_level_per_eV_per_atom": 0.84, "unenhanced_sommerfeld_coefficient_mJ_per_K2_per_mol_of_atoms": 1.97, "density_g_per_cm3": 9.81, "volume_Å3_per_atom": 19.0, "magnetic_order": "none", "formation_energy_with_spin_orbit_eV_per_atom": -0.594, "band_gap_with_spin_orbit_eV": 0.0, "states_at_fermi_level_with_spin_orbit_per_eV_per_atom": 0.83, "dimensions_of_bonding": 3, "is_polar": false, "nearest_neighbours_Å": {"Zr–Ga": 2.93, "Zr–Au": 2.99}, "neighbours": {"Zr": "4 Ga at 2.93 Å, 4 Au at 2.99 Å and 4 Zr at 3.07 Å [cuboctahedron]", "Au": "8 Zr at 2.99 Å and 4 Au at 3.07 Å [cuboctahedron]", "Ga": "8 Zr at 2.93 Å and 4 Ga at 3.07 Å [cuboctahedron]"}, "lowest_mixture_of_other_formulas": [{"formula": "ZrAu", "space_group": "P4/nmm", "share_of_atoms": 0.5, "formation_energy_eV_per_atom": -0.599, "structure_is_by_analogy": true}, {"formula": "ZrGa", "space_group": "I4_1/amd", "share_of_atoms": 0.5, "formation_energy_eV_per_atom": -0.724, "structure_is_from": "the Materials Project"}], "energy_above_that_mixture_meV_per_atom": 85}, "notes_on_the_results": {"notes": ["No lower state came from starting with parallel or opposed spins. The first, coarse run had moments, which died in the relaxation."]}, "run_times": {"relaxation_and_ground_state": ["The learned potential PET-MAD, first guess at the structure, which DFT may not use (4 atoms): 11 s on 4 vCPUs (AMD EPYC).", "Our DFT code, r²SCAN single point, 12 runs: from 6 s (4 atoms, 384 k-points, light settings) to 18 s (8 atoms, 256 k-points, spin-polarised, light settings) on 4 vCPUs (AMD EPYC), summing to 2.2 min.", "Our DFT code, r²SCAN relaxation, 2 runs (4 atoms, 486 k-points, spin-polarised, 4 steps): 15 to 16 s each on 4 vCPUs (AMD EPYC).", "Our DFT code, r²SCAN relaxation (4 atoms, 2,700 k-points, 5 steps): 12 s on 16 vCPUs (AMD EPYC).", "Our DFT code, r²SCAN single point with band energies (4 atoms, 588 k-points, bands at 270 k-points): 14 s on 4 vCPUs (AMD EPYC).", "Our DFT code, r²SCAN single point with density of states (4 atoms, 2,000 k-points): 18 s on 4 vCPUs (AMD EPYC).", "Our DFT code, r²SCAN+SOC single point with density of states (4 atoms, 2,000 k-points): 15 s on 16 vCPUs (AMD EPYC).", "Together these used 21 vCPU-minutes."]}}